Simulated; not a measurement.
{"material": "amorphous SiO₂/largely crystalline HfO₂ with an oxide layer of Ta, at 3.6×10¹⁴ cations/cm²", "family": "thinner and thicker dipole layers between amorphous silica and largely crystalline hafnia", "design": {"dopant": "Ta", "codopant": null, "share": 50, "cations": 4}, "added_cations_1e14_per_cm2": {"Ta": 3.63}, "method": "Learned potentials made this structure. NEP89 quenched the two films, and PET-MAD relaxed them, and then, with every mass set to 25 u, melted the middle of the stack at 5000 K, held it at 3200 K for 4.5 ps, cooled it to 1400 K in 9 ps and then to 100 K, and relaxed it. r²SCAN at 500 eV (PAW, Γ point, dipole correction) then relaxed it for up to 12 steps, towards 0.12 eV/Å. Atoms tagged 0 stayed where the potentials put them, and those tagged 2 moved as one body. The undoped stacks' and crystalline oxides' values were calculated beforehand in the DFT code, with the same PAW files. A threshold shift is the vacuum step of a blank, which is the same stack with a layer of HfO₂, less this stack's. The blank's layer has as many cations as this one. What HSE06 adds to the blank is taken from a blank with eight. No cell was tested for whether bonds still join the silica to the hafnia.", "check_against_measurements": "At this dose the method failed its check. With La, Al and Y, mean shifts from the blank were 0.165 V off, where predicting no shift gives 0.166, though the three came out in the measured order. From the stack with no layer, which wasn't the check's zero, they were 0.05 V off. The measured values were interpolated or scaled from other doses, and the other elements and quantities are unchecked at this one. Measured with Ta alone, in other stacks: about +0.1 V from a cap of unknown dose (Sato et al., VLSI Symposium 2008).", "limits": "There is no silicon channel, gate metal or fixed charge, and the layer was put at the interface by hand. The potentials have no explicit long-range electrostatics. PET-MAD's energies favour large dipoles more than r²SCAN's do, so it probably exaggerates differences between layers. The slab's free faces can set its gap. The melt's height is fixed by an assumed volume for each oxide, which the added thickness mostly repeats.", "note": "This is one small glass. Its step scatters from glass to glass by 0.6 to 1.2 V, depending on the layer, so only the mean of many is a prediction. A state's shares are as the DFT code divides it among the atoms, and another division would give other shares.", "zero_of_the_shifts": "The blank only adds HfO₂ to HfO₂, which should shift nothing, yet its vacuum step lies 0.21 ± 0.05 V from that of the stack with no layer, for an unknown cause. So the zero of these shifts is unsure by about that much, and those from the blank were mostly more negative than the measured ones.", "threshold_shift_of_all_cells_V": {"mean": -0.264, "standard_error": 0.068, "cells": 128, "mean_from_the_stack_with_no_layer": -0.051}, "r2SCAN": {"vacuum_step_hafnia_less_silica_eV": -1.859, "slab_gap_eV": 3.448, "highest_filled_state_shares": {"Si": 0.0, "O": 0.93, "Hf": 0.07, "Ta": 0.0}, "lowest_empty_state_shares": {"Si": 0.01, "O": 0.4, "Hf": 0.07, "Ta": 0.53}, "threshold_shift_V": -0.077, "largest_force_left_eV_per_angstrom": 0.092, "dopants": {"Ta": {"effective_coordination_number": 4.63, "oxygen_bond_angstrom": 1.92, "share_of_its_oxygens_on_Si": 0.33, "share_of_its_oxygens_on_Hf": 0.61}}, "Si_O_Si_bridges": 44, "oxygens_on_one_Si": 8, "O_O_bonds": 0}, "structure_from_the_learned_potentials": {"cell_angstrom": [10.5, 10.5, 28.0], "elements": "Si O O O O Si Si O O O Si O Si O O Si Si O Si Si O O O O O O O Si O O Si O O O O O O O Si O Si Si O O Si O Si O O O O Si O O O O Si O O O Si O O Si O O Si O O Si Si Si O Hf Hf O O O O O O O O Hf O Hf O O O O O Hf O Hf O Hf O O O O O Hf Hf O O Hf Hf O O O O O Hf Hf O O O O Hf Hf O O O O Hf Hf O O O O Hf Hf O O Hf Hf O Hf Hf O O O Hf O O O Ta Ta O Ta Ta O O O O O O O", "tags": "00000101101101110010101010110010110000110110010101101101111000011010010022122212111111222121212112212111221211122211112212211211122222211221221111111111111111", "positions_angstrom": [[2.89, 8.423, 5.723], [7.888, 6.806, 6.071], [8.286, 2.009, 7.049], [9.665, 8.575, 5.575], [4.387, 8.602, 5.147], [9.52, 1.262, 12.362], [6.776, 9.222, 8.604], [4.19, 3.366, 9.696], [0.514, 4.169, 13.174], [8.072, 8.752, 7.74], [0.863, 9.753, 11.964], [10.297, 4.484, 10.448], [1.938, 3.24, 6.79], [7.054, 10.336, 9.728], [5.458, 5.991, 11.103], [9.312, 5.645, 9.853], [1.843, 8.073, 8.264], [3.144, 2.26, 6.31], [6.941, 6.022, 11.856], [1.388, 6.0, 6.265], [6.263, 2.114, 10.471], [4.971, 0.527, 5.558], [0.835, 8.188, 12.214], [1.742, 9.541, 5.366], [9.361, 2.148, 13.758], [8.966, 5.626, 8.259], [8.004, 5.482, 10.767], [8.554, 1.37, 15.06], [0.643, 9.047, 7.723], [0.4, 2.81, 6.486], [0.576, 1.07, 9.928], [2.182, 4.626, 6.027], [4.364, 8.513, 11.33], [0.666, 3.946, 16.681], [7.006, 9.18, 5.313], [5.868, 2.868, 6.002], [1.496, 6.551, 7.796], [10.315, 5.756, 5.967], [1.031, 7.254, 10.908], [6.146, 7.949, 9.396], [8.16, 8.385, 6.146], [6.698, 0.69, 11.075], [8.048, 0.864, 11.932], [10.125, 0.452, 6.095], [8.85, 5.644, 6.636], [2.153, 1.401, 9.752], [0.329, 9.528, 6.185], [2.033, 7.996, 9.851], [4.987, 1.571, 8.061], [10.355, 1.93, 11.153], [10.108, 7.032, 10.164], [9.874, 1.693, 7.067], [0.378, 10.054, 10.438], [5.569, 0.176, 12.102], [2.157, 7.042, 5.287], [6.923, 7.691, 11.906], [5.602, 7.623, 10.876], [2.109, 3.487, 11.152], [7.102, 5.395, 13.305], [5.635, 9.435, 7.477], [4.702, 1.822, 6.469], [6.578, 3.609, 8.363], [3.113, 8.473, 7.34], [0.941, 4.472, 11.626], [10.342, 0.002, 12.944], [1.97, 3.516, 8.375], [2.644, 2.964, 9.738], [10.328, 1.296, 8.552], [8.047, 4.34, 6.172], [5.528, 2.669, 9.16], [7.188, 3.207, 6.894], [5.518, 9.542, 5.864], [3.544, 2.074, 21.025], [0.043, 0.604, 22.418], [10.465, 6.84, 18.8], [7.039, 2.073, 21.029], [5.289, 4.561, 22.795], [5.294, 7.002, 22.846], [7.622, 7.247, 16.445], [5.295, 9.81, 22.791], [7.551, 9.591, 17.642], [5.831, 5.94, 18.714], [8.919, 8.261, 19.248], [3.443, 9.265, 18.516], [9.093, 4.973, 15.085], [10.41, 2.562, 18.162], [0.04, 4.602, 20.838], [0.038, 7.325, 21.032], [0.049, 9.853, 20.834], [4.006, 1.964, 16.619], [1.796, 9.808, 22.789], [7.065, 5.805, 15.261], [3.541, 4.602, 20.839], [3.602, 5.691, 18.908], [0.042, 2.076, 21.032], [6.661, 0.244, 18.902], [1.779, 8.499, 19.258], [3.542, 7.323, 21.035], [8.79, 4.561, 22.793], [8.545, 5.823, 18.606], [7.046, 7.321, 21.026], [3.547, 2.181, 18.636], [7.082, 4.3, 18.674], [1.662, 5.814, 18.999], [1.796, 1.749, 22.841], [3.544, 0.603, 22.416], [5.888, 2.559, 16.078], [8.788, 7.006, 22.853], [9.324, 2.376, 16.125], [2.405, 0.577, 17.889], [8.821, 3.206, 19.155], [3.548, 9.848, 20.834], [7.042, 5.855, 22.422], [8.79, 3.191, 21.32], [5.22, 3.331, 19.261], [5.243, 6.555, 15.352], [4.723, 0.536, 18.865], [0.934, 10.227, 15.784], [7.041, 0.606, 22.42], [8.791, 8.441, 21.317], [3.448, 4.183, 17.591], [1.789, 4.558, 22.794], [8.796, 9.814, 22.785], [5.496, 8.671, 19.151], [7.205, 7.512, 18.34], [1.791, 8.439, 21.317], [3.598, 8.324, 13.877], [3.538, 9.358, 16.424], [6.806, 1.914, 17.764], [5.29, 1.754, 22.848], [5.291, 3.193, 21.32], [5.295, 8.439, 21.319], [1.786, 7.0, 22.847], [7.042, 9.851, 20.837], [0.037, 5.854, 22.423], [3.56, 7.352, 15.612], [10.02, 0.668, 18.115], [1.792, 3.191, 21.318], [3.539, 5.853, 22.425], [0.029, 7.819, 17.133], [8.79, 1.754, 22.847], [7.043, 4.599, 20.838], [9.675, 9.612, 16.964], [8.809, 10.343, 15.314], [2.351, 10.36, 12.1], [1.892, 2.415, 15.123], [3.985, 9.777, 12.781], [2.578, 0.499, 15.875], [1.643, 5.926, 11.541], [2.981, 3.888, 15.746], [10.335, 3.709, 14.954], [2.487, 5.618, 15.281], [3.749, 0.432, 14.33], [3.625, 7.271, 17.712], [4.629, 3.775, 14.942], [1.698, 2.819, 19.176], [6.798, 4.287, 16.602], [7.013, 1.697, 14.774]]}, "structure_after_r2SCAN": {"cell_angstrom": [10.5, 10.5, 28.0], "elements": "Si O O O O Si Si O O O Si O Si O O Si Si O Si Si O O O O O O O Si O O Si O O O O O O O Si O Si Si O O Si O Si O O O O Si O O O O Si O O O Si O O Si O O Si O O Si Si Si O Hf Hf O O O O O O O O Hf O Hf O O O O O Hf O Hf O Hf O O O O O Hf Hf O O Hf Hf O O O O O Hf Hf O O O O Hf Hf O O O O Hf Hf O O O O Hf Hf O O Hf Hf O Hf Hf O O O Hf O O O Ta Ta O Ta Ta O O O O O O O", "tags": "00000101101101110010101010110010110000110110010101101101111000011010010022122212111111222121212112212111221211122211112212211211122222211221221111111111111111", "positions_angstrom": [[2.89, 8.423, 5.723], [7.888, 6.806, 6.071], [8.286, 2.009, 7.049], [9.665, 8.575, 5.575], [4.387, 8.602, 5.147], [9.595, 1.292, 12.351], [6.776, 9.222, 8.604], [4.206, 3.386, 9.683], [0.628, 4.219, 13.169], [8.072, 8.752, 7.74], [0.897, 9.756, 11.951], [10.289, 4.502, 10.475], [1.938, 3.24, 6.79], [7.083, 10.329, 9.731], [5.485, 6.076, 11.199], [9.331, 5.676, 9.846], [1.843, 8.073, 8.264], [3.144, 2.26, 6.31], [7.003, 6.17, 11.869], [1.388, 6.0, 6.265], [6.274, 2.118, 10.456], [4.971, 0.527, 5.558], [0.871, 8.189, 12.204], [1.742, 9.541, 5.366], [9.514, 2.189, 13.75], [8.966, 5.626, 8.259], [8.014, 5.589, 10.754], [8.714, 1.445, 15.068], [0.643, 9.047, 7.723], [0.4, 2.81, 6.486], [0.618, 1.062, 9.905], [2.182, 4.626, 6.027], [4.361, 8.609, 11.255], [0.845, 4.044, 16.656], [7.006, 9.18, 5.313], [5.868, 2.868, 6.002], [1.496, 6.551, 7.796], [10.315, 5.756, 5.967], [1.073, 7.267, 10.89], [6.143, 7.94, 9.372], [8.16, 8.385, 6.146], [6.769, 0.719, 11.06], [8.116, 0.952, 11.902], [10.125, 0.452, 6.095], [8.85, 5.644, 6.636], [2.196, 1.393, 9.719], [0.329, 9.528, 6.185], [2.071, 8.011, 9.842], [4.987, 1.571, 8.061], [10.446, 1.935, 11.145], [10.152, 7.049, 10.144], [9.874, 1.693, 7.067], [0.42, 10.051, 10.421], [5.673, 0.201, 12.112], [2.157, 7.042, 5.287], [6.945, 7.834, 11.857], [5.599, 7.691, 10.865], [2.133, 3.488, 11.129], [7.271, 5.609, 13.328], [5.635, 9.435, 7.477], [4.702, 1.822, 6.469], [6.578, 3.609, 8.363], [3.113, 8.473, 7.34], [0.984, 4.491, 11.601], [10.353, -0.011, 12.919], [1.97, 3.516, 8.375], [2.667, 2.962, 9.719], [10.328, 1.296, 8.552], [8.047, 4.34, 6.172], [5.532, 2.669, 9.152], [7.188, 3.207, 6.894], [5.518, 9.542, 5.864], [3.771, 2.26, 20.962], [0.271, 0.79, 22.355], [10.704, 6.988, 18.754], [7.267, 2.26, 20.966], [5.516, 4.747, 22.732], [5.522, 7.188, 22.782], [7.915, 7.491, 16.429], [5.523, 9.997, 22.728], [7.706, 9.777, 17.643], [6.056, 6.115, 18.656], [9.174, 8.467, 19.151], [3.655, 9.433, 18.463], [9.28, 5.093, 15.091], [10.63, 2.655, 18.151], [0.268, 4.788, 20.774], [0.265, 7.511, 20.969], [0.276, 10.039, 20.77], [4.21, 2.116, 16.538], [2.023, 9.994, 22.726], [7.325, 6.039, 15.266], [3.768, 4.788, 20.776], [3.844, 5.835, 18.85], [0.269, 2.262, 20.968], [6.875, 0.484, 18.863], [1.992, 8.676, 19.201], [3.769, 7.509, 20.972], [9.017, 4.747, 22.73], [8.753, 6.002, 18.571], [7.273, 7.507, 20.963], [3.769, 2.359, 18.564], [7.312, 4.479, 18.601], [1.909, 5.982, 18.958], [2.023, 1.936, 22.778], [3.772, 0.79, 22.353], [6.077, 2.758, 16.001], [9.015, 7.192, 22.789], [9.474, 2.47, 16.121], [2.595, 0.769, 17.852], [9.044, 3.364, 19.097], [3.775, 10.034, 20.771], [7.269, 6.041, 22.359], [9.017, 3.377, 21.257], [5.432, 3.524, 19.202], [5.482, 6.728, 15.438], [4.938, 0.71, 18.79], [1.072, 10.393, 15.798], [7.268, 0.792, 22.357], [9.019, 8.627, 21.254], [3.674, 4.34, 17.503], [2.017, 4.744, 22.73], [9.023, 10.0, 22.722], [5.692, 8.837, 19.12], [7.407, 7.703, 18.318], [2.018, 8.625, 21.254], [3.839, 8.409, 13.858], [3.697, 9.511, 16.381], [6.998, 2.127, 17.698], [5.517, 1.94, 22.784], [5.518, 3.38, 21.257], [5.522, 8.625, 21.255], [2.013, 7.186, 22.784], [7.27, 10.037, 20.774], [0.264, 6.04, 22.36], [3.774, 7.489, 15.613], [10.167, 0.78, 18.12], [2.02, 3.378, 21.254], [3.766, 6.039, 22.362], [0.294, 7.936, 17.081], [9.017, 1.94, 22.784], [7.27, 4.785, 20.775], [9.837, 9.695, 16.99], [8.954, 10.422, 15.346], [2.372, 10.379, 12.112], [2.062, 2.556, 15.09], [4.059, 9.86, 12.743], [2.722, 0.655, 15.841], [1.698, 5.934, 11.492], [3.182, 4.037, 15.661], [10.479, 3.785, 14.954], [2.692, 5.777, 15.247], [3.824, 0.543, 14.264], [3.84, 7.44, 17.696], [4.816, 3.929, 14.837], [1.927, 2.991, 19.13], [6.989, 4.485, 16.539], [7.179, 1.794, 14.761]]}, "run_times": ["melt and quench of 2 cells with the learned potential PET-MAD, 64 runs (158 atoms): 1,997 to 5,531 s each on 4 vCPUs (AMD EPYC, Intel Xeon).", "r²SCAN relaxation, 128 runs (158 atoms): 118 to 1,079 s each on 16 vCPUs (AMD EPYC, Intel Xeon).", "HSE06 single point, 4 runs (158 atoms): 459 to 984 s each on 16 vCPUs (AMD EPYC, Intel Xeon)."]}